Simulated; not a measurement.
{"formula": "Rb2SrCaBr6", "space_group": "P2_1/c", "property": "Bader charges", "method": {"name": "r²SCAN+rVV10, with Bader's analysis of the density", "program": "our DFT code", "known_error": "In our tests on over 100 crystals, our DFT code's and VASP's mean charges of an element differed by 0.01 e in the median, and by about 0.3 e at most, in perchlorates, where our DFT code's match a calculation with all the electrons."}, "notes": ["A Bader charge is not an oxidation state: in a salt it's usually smaller, and in an alloy it also counts how the atoms share the space.", "Our own script averages the atoms' charges, and gives any maximum of the density on a bond between two like atoms of a non-metal or metalloid to those atoms.", "The remaining notes are on the crystal's structure and ground state.", "The gap of a halide in r²SCAN+rVV10 is typically 25 to 35% too narrow, by our tests."], "values": {"mean_charges_e": {"Rb": 0.86, "Sr": 1.58, "Ca": 1.57, "Br": -0.81}, "mean_basin_volumes_Å3": {"Rb": 29.3, "Sr": 19.1, "Ca": 13.6, "Br": 44.0}}, "structure": {"cell": {"a": 7.709, "b": 8.237, "c": 13.634, "beta": 124.21}, "sites": [["Rb", "4e", 0.279, 0.0791, 0.751], ["Sr", "2a", 0, 0, 0], ["Ca", "2d", 0.5, 0, 0.5], ["Br", "4e", 0.1565, 0.0234, 0.2565], ["Br", "4e", 0.2436, 0.689, 0.0495], ["Br", "4e", 0.369, 0.2012, 0.0507]], "relaxed_in": "r²SCAN+rVV10", "starting_structure": "a calculated one from the Alexandria database"}, "ground_state": {"method": "r²SCAN+rVV10", "program": "our DFT code", "energy_above_hull_meV_per_atom": 19, "magnetic_order": "none"}, "run_times": {"this_property": ["Our DFT code, r²SCAN+rVV10 single point with Bader charges (20 atoms, 60 k-points): 10 s on 16 vCPUs (AMD EPYC)."]}}